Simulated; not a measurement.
{"material": "P4/mmm CoPt(100) on Im-3m K(110)", "family": "joints between two conductors", "design": {"substrate": "K", "film": "CoPt", "fit": 1}, "method": "One abrupt interface between two stoichiometric slabs in vacuum, at 0 K, with the film strained to the substrate. Indices are on the axes of each space group's standard setting. Each crystal was relaxed beforehand in r²SCAN+rVV10 in VASP. The learned potential PET-MAD ranked its faces and endings, and with D3 chose the arrangement, and but for magnetic metals and some other magnets set the film's thinning and inner displacements and each slab's far face, which DFT holds as they are. r²SCAN+rVV10 in our DFT code (PAW, 480 eV, dipole correction) relaxed up to 6 Å on each side of the interface, and the same atoms of each slab alone, for up to three pairs of endings. The values are those of the pair with the highest work of separation less the cost of its two cuts, which is the potential's less what the bare slabs gain in DFT.", "check_against_measurements": {"summary": "The works were compared with published values for 30 pairs. The 6 pairs of solid elements, whose values rest on estimated surface energies, were 0.27 J/m² off (root mean square), but the 24 of a metal on a carbide, nitride or boride, mostly measured as liquid drops and then raised by 28% (the median by which the solid metals' calculated surface energies exceed their liquids' measured surface tensions), were 1.3 J/m² too high on average, and their differences hardly beat predicting none (1.15 against 1.26 J/m²). The work functions of 41 faces, nearly all of elements, were 0.31 eV off, and 0.11 eV too low on average. Works between other compounds, and the distance, are unchecked. About a fifth of the library was added after this comparison: most of its magnets, ordered alloys and semimetals, every crystal of over 24 atoms, and those with Pr, Nd or a noble gas.", "properties": {"work of separation": {"bar": "missed, with an error in a change of 1.18 J/m², against a bar of 0.45 and 1.44 for predicting no change", "least_change_taken_as_resolved": "1.45 J/m²"}, "contact potential": {"bar": "missed, with an error in a change of 0.41 eV, against a bar of 0.30 and 0.82 for predicting no change", "least_change_taken_as_resolved": "0.45 eV"}}}, "warnings": ["Nothing tests how far the two crystals would react in time, or whether this interface could be grown. Other faces, endings or oxygen contents can give very different values."], "substrate": {"formula": "K", "space_group": "Im-3m", "lattice_lengths_A": [5.304, 5.304, 5.304], "face": "(110)", "cells_in_the_ending": 1, "outer_planes_before_relaxing": "K, K at 3.8 Å", "bare_work_function_eV": 2.43}, "film": {"formula": "CoPt", "space_group": "P4/mmm", "lattice_lengths_A": [2.672, 2.672, 3.711], "face": "(100)", "cells_in_the_ending": 1, "outer_planes_before_relaxing": "Pt, Co at 1.3 Å, Pt at 2.7 Å", "on_the_relaxed_bare_face": "each element's outermost atom lies at a depth of 0.0 Å for Pt and 1.3 Å for Co", "note": "The lattice lengths are the unstrained crystal's, and the bare levels the strained film's.", "bare_work_function_eV": 4.71}, "fit": "2 cells of CoPt(100) on 1 of K(110), with [01-1] along [1-1-1], in 19.9 Å² and 24 atoms; the film is strained by +1.1% and −0.7% in the plane and −0.2% along its normal", "values": {"work_of_separation_J_per_m2": 1.38, "shortest_distance_across_A": 3.25, "contact_potential_eV": 2.28}, "standard_errors": {"work_of_separation_J_per_m2": 0.15, "contact_potential_eV": 0.1, "shortest_distance_across_A": 0.05}, "definitions": {"work_of_separation_J_per_m2": "The energy to part the interface into two relaxed slabs, with the film still strained.", "shortest_distance_across_A": "The shortest distance between an atom of the substrate and one of the film.", "contact_potential_eV": "The film's work function less the substrate's, on the bare faces that join.", "standard_errors": "Rough allowances for tied endings, a field in a slab, charge in r²SCAN's bands or a semimetal's gap on the k-mesh. They aren't statistical, and leave out the method's own error."}, "search": ["the learned potential PET-MAD, with D3's dispersion, relaxed 32 placings of 2 pairs of endings, and has a work of separation of 1.65 J/m² for this one", "CoPt ends, before relaxing and in one cell of its face, in Pt, Co at 1.3 Å, Pt at 2.7 Å", "CoPt's (100) is (110) on the fcc-like axes that are often used for it", "the potential has no spin, and was given Ni in place of Co", "in the search, ferromagnetic CoPt kept its bulk's structure throughout"], "other_endings": ["in the same DFT with CoPt ending in Co, Pt at 1.3 Å, Co at 2.7 Å, which ranks 0.01 J/m² behind: contact potential +2.08 eV and work of separation 1.08 J/m², with a bare work function of 4.51 eV for CoPt and Co–K nearest across (its joined cell's furthest atom, of K, moved 0.51 Å)", "another pair of endings ties with the first, in this ranking or in the potential's alone, so its values could have come first"], "bonding": "shortest distance across 3.25 Å (Pt–K, the film's atom first); contacts within 1.17 times their covalent radii and 0.7 Å of both atoms' shortest: Pt–K 20.1 per nm² at 3.25–3.27 Å, Co–K 5.0 per nm² at 3.64 Å", "structure": {"cell_A": [[4.593, 0.0, 0.0], [-1.531, 4.331, 0.0], [0.0, 0.0, 40.32]], "symbols": "K K K K Co Pt Co Pt Co Pt Co Pt Co Pt Co Pt Co Pt Co Pt Co Pt Co Pt", "substrate_atoms": 4, "positions_from_the_learned_potential_A": [[1.53, 2.16, 7.26], [0.0, -0.0, 11.0], [1.52, 2.22, 14.73], [-0.83, 4.05, 18.81], [2.24, 1.9, 33.06], [1.47, 4.07, 31.73], [2.24, 1.9, 30.39], [1.47, 4.07, 29.06], [2.24, 1.9, 27.73], [1.47, 4.07, 26.39], [2.24, 1.9, 25.06], [1.47, 4.07, 23.73], [2.24, 1.9, 22.39], [1.47, 4.07, 21.06], [-0.82, 4.07, 33.06], [-0.06, 1.9, 31.73], [-0.82, 4.07, 30.39], [-0.06, 1.9, 29.06], [-0.82, 4.07, 27.73], [-0.06, 1.9, 26.39], [-0.82, 4.07, 25.06], [-0.06, 1.9, 23.73], [-0.82, 4.07, 22.39], [-0.06, 1.9, 21.06]], "relaxed_positions_A": [[1.53, 2.16, 7.26], [0.0, 0.0, 11.0], [1.53, 2.22, 14.71], [-0.84, 4.05, 18.76], [2.24, 1.91, 33.04], [1.48, 4.07, 31.7], [2.24, 1.91, 30.37], [1.48, 4.07, 29.04], [2.24, 1.91, 27.7], [1.48, 4.07, 26.37], [2.24, 1.91, 25.07], [1.47, 4.07, 23.73], [2.24, 1.91, 22.38], [1.47, 4.07, 21.08], [-0.82, 4.07, 33.04], [-0.06, 1.91, 31.7], [-0.82, 4.07, 30.37], [-0.06, 1.91, 29.04], [-0.82, 4.07, 27.7], [-0.06, 1.91, 26.37], [-0.82, 4.07, 25.08], [-0.06, 1.9, 23.73], [-0.83, 4.07, 22.4], [-0.05, 1.9, 21.08]], "largest_force_eV_per_A": 0.029}, "run_times": ["structure search with the learned potential PET-MAD and D3 (24 atoms): 72 s on 16 vCPUs (AMD EPYC).", "r²SCAN+rVV10 relaxation of a slab in our DFT code, 4 runs (20 to 24 atoms): 50 to 357 s each on 16 vCPUs (AMD EPYC, Intel Xeon).", "r²SCAN+rVV10 single point of a slab in our DFT code, 4 runs (20 to 24 atoms): 57 to 779 s each on 16 vCPUs (AMD EPYC).", "r²SCAN+rVV10 relaxation of a slab in our DFT code (4 atoms): 13 s on 16 vCPUs (AMD EPYC).", "r²SCAN+rVV10 single point of a slab in our DFT code (4 atoms): 17 s on 16 vCPUs (AMD EPYC)."]}